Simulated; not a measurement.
{"material": "amorphous Nb₅₈Si₄₂ oxide", "family": "optical oxide films and glasses", "design": {"base": "Nb", "second": "Si", "second_percent": 42, "third": null, "third_percent": 0, "fourth": null, "fourth_percent": 0}, "nominal_atomic_percent": {"Nb": 17.63, "O": 69.6, "Si": 12.77}, "method": "One cell of this glass, which learned potentials quenched from the melt and DFT then relaxed. One cell's values scatter about the glass's. Springs kept the hot anions from pairing. So fast a quench leaves more disorder than a real glass has, and the composition may really crystallise or unmix. VASP then calculated the cells in r²SCAN+rVV10 at one k-point, without spin. A cell counts as relaxed if no force is over 0.15 eV/Å. A learned potential proposes how the ions follow a strain or a field, and directions in which it slides are pinned. That can leave one cell's modulus a fifth too high. The moduli are Voigt's averages, an upper bound. Neighbours are counted within 1.32 times the cation's usual distance to its three nearest anions, and their means are over the cations. The mean bond length averages each kind of bond's median. The formation energy is from the elements' crystals and molecules, whose runs had their own cutoff and k-meshes, with no correction. The electrons' responses are plain r²SCAN's. The spectrum is of independent electrons on a finer mesh, with the empty bands raised by HSE06's shift. Tauc's line is fitted where α is 30,000 to 200,000 per cm, and no gap is given where it ends well below the cells' lowest transitions. The index is at 633 nm, from ε∞ in a finite field, with that spectrum's dispersion.", "check_against_measurements": {"summary": "Against measurements on dense films and bulk glasses of oxides and oxynitrides, this method's mean error, and its root-mean-square error in a change, were: density 1% low and 5% (45 cases); Young's modulus 18% low and 21% (29 cases); index 1% high and 3% (34 cases); dielectric constant κ 3% low and 37% (76 cases); Tauc gap 13% low and 23% (31 cases, and 1 with no value). Over amorphous materials of all sorts, they were 1% high and 2% for 50 bond lengths, and 1% high and 13% for 53 coordination numbers. No formation energy or thermal conductivity was compared.", "properties": {"density": {"bar": "met", "least_change_taken_as_resolved": "12%"}, "Young's modulus": {"bar": "missed, with an error in a change of 21% (23% among films), against a bar of 11% and 64% for predicting no change", "least_change_taken_as_resolved": "26%"}, "refractive index": {"bar": "missed, with an error in a change of 4.1% among films, against a bar of 3.5% and 19% for predicting no change", "least_change_taken_as_resolved": "7%"}, "dielectric constant κ": {"bar": "missed, with an error in a change of 37% (45% among films), against a bar of 15% and 90% for predicting no change", "least_change_taken_as_resolved": "57%"}, "Tauc gap": {"bar": "missed, with an error in a change of 23%, against a bar of 9% and 39% for predicting no change", "least_change_taken_as_resolved": "26%"}, "mean bond length": {"bar": "missed, with an error in a change of 2.7% among films, against a bar of 2% and 22% for predicting no change", "least_change_taken_as_resolved": "4%"}, "mean coordination number": {"bar": "missed, with an error in a change of 13% (15% among films), against a bar of 10% and 69% for predicting no change", "least_change_taken_as_resolved": "17%"}}}, "atoms_in_the_cell": {"Nb": 18, "O": 71, "Si": 13}, "density_g_per_cm3": 3.71, "youngs_modulus_gpa": 73.93, "mean_coordination": 4.871, "mean_bond_length_angstrom": 1.83, "formation_energy_ev_per_atom": -2.878, "bulk_modulus_gpa": 59.711, "shear_modulus_gpa": 28.574, "failures": [], "structure_from_the_learned_potential": {"cubic_cell_side_angstrom": 11.267, "positions_angstrom": {"Nb": [[0.889, 1.962, 6.135], [2.215, 9.061, 8.924], [9.494, 10.12, 1.404], [5.896, 0.332, 2.222], [5.427, 0.175, 10.092], [0.756, 3.778, 3.068], [6.978, 7.82, 5.865], [0.16, 5.277, 6.416], [2.067, 0.927, 9.242], [3.26, 4.448, 8.391], [5.903, 8.391, 8.753], [9.097, 2.001, 2.015], [1.885, 8.842, 1.272], [5.431, 3.383, 11.182], [0.972, 1.096, 1.496], [7.904, 4.269, 5.307], [4.72, 7.294, 3.007], [4.551, 2.35, 5.107]], "O": [[5.813, 7.719, 1.442], [5.63, 7.375, 7.211], [3.808, 3.652, 0.804], [11.127, 9.254, 4.866], [10.371, 1.235, 6.352], [6.264, 3.447, 5.117], [7.871, 0.379, 6.841], [1.768, 10.706, 1.888], [10.992, 2.746, 1.718], [10.668, 5.0, 2.837], [10.05, 4.713, 5.468], [5.636, 9.965, 2.743], [6.155, 2.395, 1.198], [8.692, 2.666, 3.578], [0.881, 3.498, 7.116], [4.62, 5.624, 2.207], [3.597, 11.119, 9.241], [9.609, 7.525, 9.42], [3.162, 8.313, 2.599], [2.465, 5.842, 7.07], [8.057, 9.042, 0.682], [5.146, 1.237, 3.673], [6.388, 9.709, 5.813], [10.535, 5.48, 8.071], [5.352, 0.99, 6.322], [1.589, 4.834, 4.906], [6.164, 7.51, 4.223], [8.78, 5.962, 1.22], [2.816, 2.654, 8.816], [0.272, 7.106, 6.058], [8.647, 3.327, 0.723], [7.288, 0.494, 10.199], [4.822, 4.592, 9.179], [11.091, 5.695, 10.616], [0.343, 2.494, 4.396], [7.479, 5.842, 6.165], [8.167, 5.311, 3.66], [10.494, 0.452, 2.289], [3.774, 6.391, 4.605], [9.11, 9.74, 3.216], [2.771, 9.183, 11.063], [4.018, 8.406, 8.867], [1.334, 1.438, 10.935], [9.633, 0.398, 0.014], [11.046, 9.199, 1.11], [1.582, 6.999, 0.692], [9.31, 1.417, 8.751], [1.372, 0.729, 7.547], [7.784, 8.445, 7.805], [2.299, 5.267, 9.847], [8.712, 5.069, 9.969], [2.111, 4.825, 2.286], [5.808, 9.519, 10.639], [8.436, 2.992, 6.702], [10.395, 9.068, 7.399], [9.962, 7.347, 3.201], [6.704, 7.387, 10.17], [3.982, 3.554, 3.649], [2.759, 1.788, 5.487], [6.608, 4.837, 0.105], [2.038, 2.192, 2.438], [5.27, 2.036, 9.822], [1.26, 7.562, 9.422], [4.81, 0.273, 0.592], [9.072, 10.073, 9.36], [1.122, 10.428, 9.518], [3.886, 4.081, 6.3], [8.76, 8.174, 5.332], [1.696, 9.103, 7.054], [7.846, 0.439, 1.976], [5.928, 10.417, 8.232]], "Si": [[9.774, 8.629, 4.17], [3.038, 5.336, 5.579], [8.985, 1.536, 7.131], [3.645, 4.322, 2.285], [9.241, 8.765, 8.462], [9.957, 5.953, 9.494], [0.287, 8.691, 6.346], [9.335, 5.926, 2.753], [1.295, 6.327, 10.529], [8.219, 4.81, 0.219], [6.367, 11.05, 6.725], [6.631, 8.38, 0.239], [8.864, 0.321, 9.855]]}}, "structure_relaxed_by_dft": {"cubic_cell_side_angstrom": 11.241, "positions_angstrom": {"Nb": [[0.893, 1.922, 6.083], [2.217, 9.077, 8.934], [9.475, 10.119, 1.413], [5.884, 0.356, 2.177], [5.392, 0.152, 10.039], [0.757, 3.838, 3.087], [6.976, 7.751, 5.839], [0.169, 5.254, 6.412], [2.012, 0.91, 9.241], [3.234, 4.414, 8.37], [5.889, 8.339, 8.719], [9.09, 2.032, 2.1], [1.887, 8.848, 1.313], [5.38, 3.387, 11.088], [0.973, 1.134, 1.522], [7.911, 4.222, 5.268], [4.727, 7.256, 2.989], [4.551, 2.33, 5.083]], "O": [[5.801, 7.703, 1.43], [5.6, 7.329, 7.18], [3.777, 3.63, 0.782], [11.123, 9.247, 4.868], [10.347, 1.186, 6.301], [6.25, 3.413, 5.096], [7.852, 0.341, 6.819], [1.761, 10.716, 1.918], [10.965, 2.771, 1.737], [10.646, 5.054, 2.792], [10.034, 4.692, 5.444], [5.685, 9.96, 2.72], [6.124, 2.377, 1.11], [8.682, 2.699, 3.681], [0.911, 3.461, 7.068], [4.639, 5.588, 2.187], [3.541, 11.055, 9.209], [9.583, 7.474, 9.406], [3.19, 8.311, 2.617], [2.435, 5.802, 7.039], [8.059, 9.017, 0.696], [5.079, 1.244, 3.613], [6.365, 9.642, 5.789], [10.537, 5.432, 8.07], [5.342, 0.958, 6.276], [1.59, 4.823, 4.866], [6.197, 7.466, 4.174], [8.723, 6.014, 1.195], [2.77, 2.648, 8.831], [0.278, 7.088, 6.057], [8.604, 3.369, 0.845], [7.253, 0.513, 10.155], [4.822, 4.545, 9.127], [11.091, 5.675, 10.613], [0.327, 2.503, 4.365], [7.48, 5.809, 6.138], [8.146, 5.303, 3.631], [10.474, 0.485, 2.312], [3.794, 6.361, 4.596], [9.094, 9.79, 3.242], [2.738, 9.208, 11.053], [4.011, 8.376, 8.886], [1.311, 1.467, 10.935], [9.601, 0.396, 0.024], [11.033, 9.199, 1.148], [1.603, 7.015, 0.707], [9.305, 1.383, 8.718], [1.372, 0.725, 7.527], [7.764, 8.404, 7.786], [2.321, 5.273, 9.832], [8.718, 4.995, 9.964], [2.11, 4.854, 2.263], [5.841, 9.498, 10.605], [8.433, 2.959, 6.673], [10.376, 9.043, 7.403], [9.911, 7.383, 3.181], [6.7, 7.347, 10.147], [3.959, 3.563, 3.644], [2.748, 1.757, 5.446], [6.571, 4.824, 0.083], [2.04, 2.254, 2.448], [5.209, 2.002, 9.752], [1.268, 7.567, 9.417], [4.776, 0.243, 0.567], [9.028, 10.026, 9.364], [1.051, 10.424, 9.499], [3.878, 4.043, 6.28], [8.753, 8.172, 5.338], [1.705, 9.106, 7.058], [7.841, 0.493, 1.984], [5.887, 10.367, 8.197]], "Si": [[9.751, 8.653, 4.174], [3.044, 5.307, 5.555], [8.973, 1.494, 7.101], [3.636, 4.306, 2.264], [9.217, 8.725, 8.46], [9.949, 5.906, 9.493], [0.299, 8.675, 6.352], [9.299, 5.956, 2.724], [1.314, 6.331, 10.522], [8.178, 4.816, 0.237], [6.348, 10.985, 6.691], [6.641, 8.352, 0.236], [8.829, 0.31, 9.836]]}}, "run_times": ["melt and quench on the learned potential PET-MAD-S 1.6 (with VASP's single points, to correct its pressure), 6 runs (102 atoms): 7,527 to 8,203 s each on 4 vCPUs (AMD EPYC).", "r²SCAN+rVV10 relaxation in VASP, 6 runs (102 atoms): 371 to 1,900 s each on 16 vCPUs (AMD EPYC, Intel Xeon).", "r²SCAN response to a field in VASP, 4 runs (102 atoms): 1,791 to 3,682 s each on 16 vCPUs (AMD EPYC, Intel Xeon).", "r²SCAN response to a field in VASP (again, by damped steps, as the Born charges had missed their sum rule), 3 runs (102 atoms): 2,573 to 12,177 s each on 16 vCPUs (AMD EPYC, Intel Xeon).", "r²SCAN+rVV10 force constants in VASP, 4 runs (102 atoms): 518 to 797 s each on 16 vCPUs (AMD EPYC, Intel Xeon).", "r²SCAN+rVV10 elastic constants in VASP, 6 runs (102 atoms): 782 to 1,395 s each on 16 vCPUs (AMD EPYC, Intel Xeon).", "HSE06 levels in VASP, 4 runs (102 atoms): 200 to 416 s each on 16 vCPUs (AMD EPYC).", "r²SCAN optical spectrum in VASP, 4 runs (102 atoms): 744 to 1,481 s each on 16 vCPUs (AMD EPYC)."]}